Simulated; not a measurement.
{"formula": "BaCuIrO6", "space_group": "C2", "property": "band gap and magnetic moments under pressure", "method": {"name": "r²SCAN, from cells of slightly less and more volume with the shape and atoms relaxed, at 0 K", "program": "dft", "known_error": "In our tests of r²SCAN on nine mostly stiff crystals without moments, the gap's dE/d ln V was on average 1.0 eV from the measured one and its dE/dP 7 meV per GPa, though a soft crystal's error per GPa can be many times that, and those tests say nothing of a magnet's slopes."}, "notes": ["The slopes leave out spin–orbit coupling, which can change them.", "The remaining notes are on the crystal's structure and ground state.", "r²SCAN binds monovalent Cu in oxides too weakly against divalent Cu and the metal, by about 0.1 eV for each Cu atom in our test against measurement. So it makes Cu₂O unstable against CuO and Cu, though the real one is stable.", "The magnetic orders were compared without spin–orbit coupling, which is strong on Ir, and can change which is lowest.", "r²SCAN can choose the wrong magnetic order, or give one to a crystal that really has none."], "caution": "Some of these results are doubtful; see the notes after them.", "structure": {"cell": {"a": 5.481, "b": 8.625, "c": 5.624, "beta": 94.76}, "sites": [["Ba", "2a", 0, 0, 0], ["Cu", "2b", 0, 0.7003, 0.5], ["Ir", "2b", 0, 0.358, 0.5], ["O", "4c", 0.1158, 0.5404, 0.6852], ["O", "4c", 0.1589, 0.2459, 0.7319], ["O", "4c", 0.1979, 0.8469, 0.661]], "relaxed_in": "r²SCAN", "starting_structure": "a calculated one from the Alexandria database"}, "values": {"gap_slope_with_pressure_meV_per_GPa": -8.7, "gap_slope_with_log_volume_eV": 0.68, "least_direct_gap_slope_with_log_volume_eV": 0.26, "log_moment_slope_with_log_volume": 0.07, "hydrostatic_bulk_modulus_GPa": 78.1}, "ground_state": {"method": "r²SCAN", "program": "dft", "energy_above_hull_meV_per_atom": 76, "band_gap_eV": 0.57, "band_gap_with_spin_orbit_eV": 0.48, "magnetic_order": "antiferromagnetic"}, "notes_on_the_results": {"notes": ["With 2% less and more volume (steps of 0.02 in ln V), and the shape and atoms relaxed, in the same magnetic order, the pressure changes by +1.63 and −1.49 GPa, which is a bulk modulus of 78.1 GPa. Each 1% of volume changes a by 0.24%, b by 0.21% and c by 0.55%, and the angles too.", "The r²SCAN gap changes by −14 meV when squeezed and by +13 meV when stretched, so dE/d ln V is 0.68 eV and dE/dP is −8.7 meV per GPa.", "The least direct gap changes by −5 meV when squeezed and by +5 meV when stretched, so its dE/d ln V is 0.26 eV and its dE/dP is −3.3 meV per GPa.", "The integral of the spin density's size, which is 0.23 μB per atom, changes by −0.15% when squeezed and by +0.13% when stretched, so d ln m/d ln V is 0.07.", "A slope of under 1 eV in the volume is within the method's error, so even its sign is unsure.", "The remaining notes are on the crystal's structure and ground state.", "Without a U, the gap in r²SCAN of a compound with moments on an open d shell can be several times too narrow."]}, "run_times": {"this_property": ["r²SCAN relaxation in a fixed cell, 9 runs (18 atoms, 168 k-points, spin-polarised): from 67 s (4 steps) to 2.0 min (7 steps) on 16 vCPUs (AMD EPYC), summing to 14 min.", "r²SCAN single point with band energies, 3 runs (18 atoms, 168 k-points, bands at 69 k-points, spin-polarised): 42 to 67 s each on 16 vCPUs (AMD EPYC), summing to 2.8 min.", "Together these used 4.4 vCPU-hours."]}}